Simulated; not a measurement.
{"formula": "Li3CrH7", "space_group": "Cm", "property": "relaxed structure and formation energy", "method": {"name": "r²SCAN", "program": "dft", "known_error": "On compounds other than oxides and halides in our tests, it missed measured formation enthalpies by 0.06 eV per atom and volumes by 1.6% on average. Its competing phases and elements may have used any of our builds. Put on one zero, their energies agreed within 0.13 meV per atom in nine of ten, but about one magnetic run in fifty ended in another state."}, "notes": ["A learned potential took the relaxation's first steps, and DFT finished it. No distortion of lower symmetry was looked for, except any that an order of spins or orbitals brings, so the crystal may be unstable against one.", "The hull is built from a list of measured and predicted phases of these elements, in the same method. Most of those were relaxed by a learned potential and then loosely by DFT, which in a few left the potential's cell as it was.", "In our tests the cohesive energies of 22 transition metals missed by 0.4 eV per atom on average, and a compound carries its elements' errors in proportion.", "The formation energy leaves out zero-point energy, which matters with so much hydrogen.", "A label such as Li1 counts that element's sites, in the structure's order.", "The formation energy is relative to bcc Li, antiferromagnetic bcc Cr and H₂ molecules.", "Our list of phases has no other structure of this formula, so none was compared.", "Its gap is called direct or indirect in the zone of the magnetic cell, which is twice as large as the crystal's primitive cell and folds its bands.", "r²SCAN can choose the wrong magnetic order, or give one to a crystal that really has none."], "caution": "Some of these results are doubtful; see the notes after them.", "structure": {"cell": {"a": 6.567, "b": 6.616, "c": 4.985, "beta": 128.01}, "sites": [["Li", "2a", 0, 0, 0], ["Li", "4b", 0.012, 0.2749, 0.4625], ["Cr", "2a", 0.456, 0, 0.9056], ["H", "2a", 0.1637, 0, 0.5167], ["H", "2a", 0.3199, 0, 0.1041], ["H", "2a", 0.6334, 0, 0.764], ["H", "4b", 0.1698, 0.3564, 0.2258], ["H", "4b", 0.3933, 0.2368, 0.778]], "relaxed_in": "r²SCAN", "before_relaxation": {"source": "a calculated one from the Alexandria database", "space_group": "Cm", "cell": {"a": 6.557, "b": 6.516, "c": 4.949, "beta": 128.02}, "sites": [["Li", "2a", 0, 0, 0], ["Li", "4b", 0.0044, 0.2735, 0.4528], ["Cr", "2a", 0.4472, 0, 0.8927], ["H", "2a", 0.1505, 0, 0.5044], ["H", "2a", 0.3204, 0, 0.1053], ["H", "2a", 0.6343, 0, 0.7649], ["H", "4b", 0.1625, 0.3537, 0.2161], ["H", "4b", 0.3887, 0.2408, 0.7609]]}}, "values": {"formation_energy_eV_per_atom": -0.252, "energy_above_hull_meV_per_atom": 49, "cohesive_energy_eV_per_atom": 2.49, "band_gap_eV": 2.96, "gap_is_direct": true, "least_direct_gap_eV": 2.96, "density_g_per_cm3": 1.55, "volume_Å3_per_atom": 7.76, "magnetic_order": "antiferromagnetic", "kind_of_order_is_decided_in_this_method": true, "net_moment_μB_per_formula_unit": 0.0, "dimensions_of_bonding": 3, "is_polar": true, "nearest_neighbours_Å": {"Cr–H": 1.63, "Li–H": 1.83}, "neighbours": {"Li1": "5 H at 1.83 to 2.09 Å", "Li2": "7 H at 1.91 to 2.14 Å", "Cr": "7 H (2 at 1.63, 2 at 1.64 and 3 at 1.69 Å) [CrH₇ pentagonal bipyramid]", "H1, H3 and H5": "1 Cr at 1.64 to 1.69 Å and 3 Li at 1.91 to 2.14 Å", "H2": "1 Cr at 1.69 Å and 3 Li (1 at 1.83 and 2 at 2.06 Å)", "H4": "1 Cr at 1.63 Å and 2 Li at 1.98 and 2.06 Å"}, "shortest_distances_of_other_pairs_Å": {"Li–Cr": 2.87, "Li–Li": 2.9}, "lowest_mixture_of_other_formulas": [{"formula": "Li3CrH6", "space_group": "R-3", "share_of_atoms": 0.909, "formation_energy_eV_per_atom": -0.331, "structure_is_from": "our own calculations"}, {"formula": "H2", "share_of_atoms": 0.091}], "energy_above_that_mixture_meV_per_atom": 49}, "notes_on_the_results": {"notes": ["Through its 5 H, Li1 shares edges with 2 Li, and corners with 6 Li (Li–H–Li 90 to 106°) and 5 Cr. Through its 7 H, Li2 shares edges with 4 Li and 3 Cr, and corners with 4 Li and 1 Cr. Through its 7 H, Cr shares edges with 6 Li, and corners with 7 Li.", "Without a U, the gap in r²SCAN of a compound with moments on an open d shell can be several times too narrow."]}, "run_times": {"relaxation_and_ground_state": ["The learned potential PET-OMat, first guess at the structure, which DFT may not use (11 atoms): 7 s on 4 vCPUs (AMD EPYC).", "r²SCAN single point, 8 runs: from 6 s (11 atoms, 5×5×5 k-mesh, light settings) to 16 s (22 atoms, 64 k-points, spin-polarised, light settings) on 4 vCPUs (Intel Xeon), summing to 1.7 min.", "r²SCAN single point, 4 runs (spin-polarised): from 7 s (22 atoms, 64 k-points, light settings) to 17 s (22 atoms, 224 k-points) on 16 vCPUs (Intel Xeon), summing to 42 s.", "r²SCAN relaxation (11 atoms, 5×5×5 k-mesh, spin-polarised, 6 steps): 8 s on 16 vCPUs (Intel Xeon).", "r²SCAN single point with band energies, 3 runs (22 atoms, 224 k-points, spin-polarised): from 17 s (bands at 9 k-points) to 22 s (bands at 129 k-points) on 16 vCPUs (Intel Xeon), summing to 59 s.", "Together these used 36 vCPU-minutes."]}}